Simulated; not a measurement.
{"formula": "KNbSi2O7", "space_group": "P4bm", "property": "dielectric response", "method": {"name": "r²SCAN perturbation theory, at 0 K", "program": "dft", "known_error": "In our tests against measurements, in r²SCAN, electronic permittivities under 5, in transition metals' compounds, were typically 10% off (4 crystals), and static ones under 20 were 4% off (85, mostly measured at room temperature)."}, "notes": ["The indices and the reflectance, at normal incidence, hold well below the gap and above the vibrations, and the polarisability is by Clausius and Mossotti's relation. A single permittivity is a mean over directions, and the single index and the reflectance follow from the mean electronic permittivity. The principal indices are listed lowest first, and the birefringence is their spread.", "Tensors have x along a and y in the plane of a and b, and a Born tensor is that of the atom at its site's listed position, with a row for each direction of the field. An element's sites are numbered in the structure's order.", "The listed frequencies are harmonic, at Γ and transverse, with each degenerate set given once. Stability away from Γ wasn't calculated.", "The static permittivity is for a cell that keeps its shape, so it leaves out any part from a piezoelectric strain.", "The remaining notes are on the crystal's structure and ground state.", "In a wide-gap oxide of Ti, V, Nb, Ta, Mo or W, the gap in r²SCAN is typically 0 to 15% below the measured edge of absorption, by our tests."], "values": {"static_permittivity": 9.27, "electronic_permittivity": 3.01, "ionic_permittivity": 6.27, "refractive_index": 1.73, "principal_refractive_indices": [1.731, 1.731, 1.739], "birefringence": 0.008, "reflectance_below_the_gap": 0.072, "electronic_polarisability_Å3_per_formula_unit": 15.0, "static_permittivity_tensor": [[10.4, 0, 0], [0, 10.4, 0], [0, 0, 6.98]], "electronic_permittivity_tensor": [[3.0, 0, 0], [0, 3.0, 0], [0, 0, 3.02]], "born_charges_e": [{"site": "K", "mean": 1.2, "tensor": [[1.16, -0.17, 0], [-0.17, 1.16, 0], [0.02, 0.02, 1.27]]}, {"site": "Nb1", "mean": 6.29, "tensor": [[6.23, 0.17, 0], [-0.17, 6.23, 0], [0, 0, 6.4]]}, {"site": "Nb2", "mean": 6.11, "tensor": [[5.95, 0.16, 0], [-0.16, 5.95, 0], [0, 0, 6.44]]}, {"site": "Si1", "mean": 3.83, "tensor": [[4.04, -0.38, 0.11], [-0.38, 4.04, 0.11], [0.19, 0.19, 3.4]]}, {"site": "Si2", "mean": 3.68, "tensor": [[3.97, -0.36, -0.09], [-0.36, 3.97, -0.09], [-0.13, -0.13, 3.11]]}, {"site": "O1", "mean": -2.33, "tensor": [[-1.01, -0.02, 0], [0.02, -1.01, 0], [0, 0, -4.97]]}, {"site": "O2", "mean": -2.08, "tensor": [[-0.8, -0.02, 0], [0.02, -0.8, 0], [0, 0, -4.64]]}, {"site": "O3", "mean": -1.98, "tensor": [[-2.31, -0.87, 0], [-0.87, -2.31, 0], [0, 0, -1.3]]}, {"site": "O4", "mean": -1.96, "tensor": [[-2.31, -0.87, 0], [-0.87, -2.31, 0], [0, 0, -1.27]]}, {"site": "O5", "mean": -1.86, "tensor": [[-1.25, 0.06, 0], [0.06, -1.25, 0], [0.01, 0.01, -3.08]]}, {"site": "O6", "mean": -2.24, "tensor": [[-1.64, -1.1, -0.14], [-0.92, -3.82, -0.46], [-0.13, -0.56, -1.25]]}, {"site": "O7", "mean": -2.2, "tensor": [[-1.63, -1.03, -0.03], [-0.88, -3.7, 0.03], [-0.01, 0.11, -1.26]]}], "infrared_active_frequencies_cm-1": [50, 87, 95, 104, 115, 122, 124, 130, 137, 149, 159, 179, 187, 199, 212, 237, 252, 259, 265, 267, 271, 276, 284, 303, 311, 321, 344, 354, 387, 392, 394, 413, 451, 482, 505, 527, 542, 571, 647, 680, 706, 713, 806, 888, 921, 939, 949, 951, 1020, 1063, 1073, 1111, 1185, 1221], "permittivity_that_each_adds": [0.25, 0.05, 0.96, 0.27, 0.0, 0.0, 0.03, 0.0, 0.24, 0.04, 0.0, 0.0, 0.03, 0.28, 0.0, 0.07, 0.0, 0.0, 0.13, 0.0, 0.09, 0.33, 0.0, 0.44, 0.03, 0.0, 1.26, 0.1, 0.12, 0.02, 0.0, 0.0, 0.0, 0.07, 0.0, 0.2, 0.0, 0.02, 0.01, 0.08, 0.01, 0.29, 0.0, 0.01, 0.02, 0.16, 0.1, 0.41, 0.0, 0.0, 0.01, 0.0, 0.0, 0.07], "other_optical_frequencies_cm-1": [86, 97, 114, 114, 120, 120, 122, 141, 155, 160, 172, 261, 261, 315, 318, 322, 330, 345, 351, 382, 387, 405, 454, 475, 494, 495, 507, 525, 655, 683, 711, 795, 867, 933, 952, 975, 1059, 1097, 1147, 1205], "highest_polar_longitudinal_frequency_cm-1": 1277}, "structure": {"cell": {"a": 8.78, "c": 8.119}, "sites": [["K", "4c", 0.1787, 0.6787, 0], ["Nb", "2a", 0, 0, 0.2254], ["Nb", "2a", 0, 0, 0.7291], ["Si", "4c", 0.3765, 0.8765, 0.3087], ["Si", "4c", 0.3763, 0.8763, 0.7025], ["O", "2a", 0, 0, 0.0058], ["O", "2a", 0, 0, 0.5096], ["O", "2b", 0.5, 0, 0.2362], ["O", "2b", 0.5, 0, 0.7749], ["O", "4c", 0.3814, 0.8814, 0.5056], ["O", "8d", 0.0767, 0.212, 0.2392], ["O", "8d", 0.0762, 0.2114, 0.7715]], "relaxed_in": "r²SCAN", "starting_structure": "a measured one from the Crystallography Open Database"}, "ground_state": {"method": "r²SCAN", "program": "dft", "energy_above_hull_meV_per_atom": 0, "magnetic_order": "none"}, "notes_on_the_results": {"notes": ["Of the 6.27 that the ions add to the mean permittivity, 1.26 comes from the vibration at 344 cm⁻¹ (kinetic energy 68% O and 29% Nb) and 0.96 from that at 95 cm⁻¹ (76% K and 19% O). The lowest vibration that adds 0.1 or more is at 50 cm⁻¹ (83% O), and adds 0.25. The polar vibrations' mean frequency, weighted by what each adds and taken over inverse squares, is 146 cm⁻¹.", "The lowest optical vibration's kinetic energy is 83% O, and the highest one's 81% O and 19% Si."]}, "run_times": {"this_property": ["r²SCAN DFPT Γ-point phonons, permittivity and Born charges with their ground state (44 atoms, 3×3×3 k-mesh, further k-points of its own for the field's response): 4.0 min on 16 vCPUs (Intel Xeon)."]}}